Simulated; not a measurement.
{"formula": "LaNi2Ga2", "space_group": "I4/mmm", "property": "relaxed structure and formation energy", "method": {"name": "r²SCAN", "program": "dft", "known_error": "On alloys and other crystals with few anions or none in our tests, it missed measured formation enthalpies by 0.05 eV per atom and volumes by 1.5% on average. Its competing phases and elements may have used any of our builds. Put on one zero, their energies agreed within 0.13 meV per atom in nine of ten, but about one magnetic run in fifty ended in another state."}, "notes": ["A learned potential took the relaxation's first steps, and DFT finished it. No distortion of lower symmetry was looked for, except any that an order of spins or orbitals brings, so the crystal may be unstable against one.", "The hull is built from a list of measured and predicted phases of these elements, in the same method. Most of those were relaxed by a learned potential and then loosely by DFT, which in a few left the potential's cell as it was.", "In our tests the cohesive energies of 22 transition metals missed by 0.4 eV per atom on average, and a compound carries its elements' errors in proportion.", "The states at the Fermi level are averaged over about 0.1 eV.", "The formation energy is relative to double hcp La, ferromagnetic fcc Ni and α-Ga."], "values": {"formation_energy_eV_per_atom": -0.548, "energy_above_hull_meV_per_atom": 27, "cohesive_energy_eV_per_atom": 4.33, "band_gap_eV": 0.0, "states_at_fermi_level_per_eV_per_atom": 0.88, "unenhanced_sommerfeld_coefficient_mJ_per_K2_per_mol_of_atoms": 2.06, "density_g_per_cm3": 7.45, "volume_Å3_per_atom": 17.64, "magnetic_order": "none", "dimensions_of_bonding": 3, "is_polar": false, "nearest_neighbours_Å": {"Ni–Ga": 2.37, "La–Ni": 3.25}, "neighbours": {"La": "8 Ni at 3.25 Å and 8 Ga at 3.29 Å", "Ni": "4 Ga at 2.37 Å, 4 Ni at 2.99 Å and 4 La at 3.25 Å", "Ga": "4 Ni at 2.37 Å, 1 Ga at 2.77 Å and 4 La at 3.29 Å"}, "lowest_mixture_of_other_formulas": [{"formula": "LaNiGa2", "space_group": "Cmmm", "share_of_atoms": 0.4, "formation_energy_eV_per_atom": -0.672, "structure_is_from": "the Materials Project"}, {"formula": "LaNi2Ga3", "space_group": "Cmcm", "share_of_atoms": 0.3, "formation_energy_eV_per_atom": -0.612, "structure_is_by_analogy": true}, {"formula": "LaNi4Ga", "space_group": "Cmmm", "share_of_atoms": 0.3, "formation_energy_eV_per_atom": -0.408, "structure_is_by_analogy": true}], "energy_above_that_mixture_meV_per_atom": 27}, "structure": {"cell": {"a": 4.222, "c": 9.895}, "sites": [["La", "2a", 0, 0, 0], ["Ni", "4d", 0, 0.5, 0.25], ["Ga", "4e", 0, 0, 0.36]], "relaxed_in": "r²SCAN", "before_relaxation": {"source": "a calculated one from the Open Quantum Materials Database", "space_group": "I4/mmm", "cell": {"a": 4.259, "c": 9.806}, "sites": [["La", "2a", 0, 0, 0], ["Ni", "4d", 0, 0.5, 0.25], ["Ga", "4e", 0, 0, 0.3621]]}}, "notes_on_the_results": {"notes": ["Another structure of this formula, one built by analogy with a form of LaPd₂Ga₂, in space group P4/nmm, lies 17 meV per atom below the crystal. That structure has a formation energy of −0.565 eV per atom and 17.3 Å³ per atom, and is listed with 10 atoms in its primitive cell. On its own mesh of k-points, that structure's gap is zero in r²SCAN.", "Weak moments appear on a coarse mesh of k-points, but not on the finest."]}, "run_times": {"relaxation_and_ground_state": ["The learned potential PET-OMat, first guess at the structure, which DFT may not use (5 atoms): 6 s on 4 vCPUs (AMD EPYC).", "r²SCAN single point, 18 runs: from 7 s (5 atoms, 400 k-points, light settings) to 45 s (5 atoms, 972 k-points, spin-polarised) on 4 vCPUs (Intel Xeon), summing to 4.9 min.", "r²SCAN single point, 3 runs (spin-polarised, light settings): from 5 s (10 atoms, 256 k-points) to 11 s (20 atoms, 100 k-points) on 16 vCPUs, summing to 23 s.", "r²SCAN relaxation, 2 runs (5 atoms): 23 s (972 k-points, 4 steps) and 50 s (432 k-points, spin-polarised, 8 steps) on 4 vCPUs (Intel Xeon).", "r²SCAN single point with band energies (5 atoms, 512 k-points, bands at 210 k-points): 17 s on 4 vCPUs (Intel Xeon).", "Together these used 32 vCPU-minutes."]}}